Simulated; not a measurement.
{"formula": "W3Ga", "space_group": "Pm-3n", "property": "electric field gradients and quadrupole couplings", "method": {"name": "r²SCAN", "program": "dft", "known_error": "In our tests on 74 crystals, 83 quadrupole couplings of various elements lay typically 10% from the measured ones, and within 25% four times in five, though small ones can be far off."}, "notes": ["The gradients are for atoms at rest. Vzz is the tensor's principal value of largest size.", "Spin–orbit coupling is left out, which can move the gradients at and beside W. In our tests it moved some heavy elements' by next to nothing, and Bi's in Bi₂Se₃ by over half.", "We haven't compared a gradient at W with measurement, so the known error doesn't cover it."], "caution": "Some of these results are doubtful; see the notes after them.", "values": {"sites": {"W": {"Vzz_1e21_V_per_m2": -0.77, "asymmetry": 0.0, "Vzz_axis": "along ⟨100⟩ (towards a neighbouring W)"}, "Ga": {"Vzz_1e21_V_per_m2": 0.0}}}, "structure": {"cell": {"a": 4.966}, "sites": [["W", "6c", 0.25, 0, 0.5], ["Ga", "2a", 0, 0, 0]], "relaxed_in": "r²SCAN", "starting_structure": "a calculated one from the Alexandria database"}, "ground_state": {"method": "r²SCAN", "program": "dft", "energy_above_hull_meV_per_atom": 71, "magnetic_order": "none"}, "notes_on_the_results": {"notes": ["At W, a coarser mesh of k-points changes the gradient by 15%.", "Among the atoms of W, Vzz lies along 3 different directions.", "By Löwdin's projections, W's d orbitals hold 5.07 electrons, and dxy + dx²−y² − (dxz + dyz)/2 − dz² is −0.04, with z along the axis of Vzz. These counts move charge from anions to cations, so they compare only between sites with like neighbours, and to about 0.03 electron. A positive imbalance makes Vzz more positive, but uneven p orbitals, which aren't counted, often outweigh it."]}, "run_times": {"this_property": ["r²SCAN single point with electric field gradients, 2 runs (8 atoms): 11 s (1,458 k-points) and 19 s (3,456 k-points) on 4 vCPUs (AMD EPYC).", "r²SCAN single point (8 atoms, 686 k-points): 10 s on 4 vCPUs (AMD EPYC).", "Together these used 2.7 vCPU-minutes."]}}